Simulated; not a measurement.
{"formula": "Ca4Sb3", "space_group": "Pbam", "property": "electric field gradients and quadrupole couplings", "method": {"name": "r²SCAN+rVV10", "program": "dft", "known_error": "In our tests on 74 crystals, 83 quadrupole couplings of various elements lay typically 10% from the measured ones, and within 25% four times in five, though small ones can be far off."}, "notes": ["The gradients are for atoms at rest. Vzz is the tensor's principal value of largest size. A coupling is the size of eQVzz/h, for the isotope's tabulated quadrupole moment Q (Stone, IAEA, INDC(NDS)-0833, 2021). A site's number counts its element's sites in the structure's order.", "Spin–orbit coupling is left out, which can move the gradients at and beside Sb. In our tests it moved some heavy elements' by next to nothing, and Bi's in Bi₂Se₃ by over half."], "caution": "Some of these results are doubtful; see the notes after them.", "structure": {"cell": {"a": 12.188, "b": 12.602, "c": 11.091}, "sites": [["Ca", "4e", 0, 0, 0.1895], ["Ca", "4g", 0.1006, 0.2925, 0], ["Ca", "4g", 0.2245, 0.5772, 0], ["Ca", "4h", 0.1306, 0.1483, 0.5], ["Ca", "8i", 0.0875, 0.7367, 0.2656], ["Ca", "8i", 0.1813, 0.4381, 0.3253], ["Sb", "4f", 0, 0.5, 0.1304], ["Sb", "4g", 0.1374, 0.8548, 0], ["Sb", "4h", 0.0396, 0.6082, 0.5], ["Sb", "4h", 0.1308, 0.8879, 0.5], ["Sb", "8i", 0.1677, 0.1762, 0.2332]], "relaxed_in": "r²SCAN+rVV10", "starting_structure": "a guess, made by putting other elements into another crystal's structure, and relaxing or resizing it with learned potentials"}, "values": {"sites": {"Ca1": {"Vzz_1e21_V_per_m2": -3.5, "asymmetry": 0.11, "isotope": "43Ca", "quadrupole_coupling_size_MHz": 3.45, "highest_NQR_line_MHz": 0.739}, "Ca2": {"Vzz_1e21_V_per_m2": -1.19, "asymmetry": 0.36, "isotope": "43Ca", "quadrupole_coupling_size_MHz": 1.18, "highest_NQR_line_MHz": 0.249}, "Ca3": {"Vzz_1e21_V_per_m2": -1.01, "asymmetry": 0.93, "isotope": "43Ca", "quadrupole_coupling_size_MHz": 0.992, "highest_NQR_line_MHz": 0.193}, "Ca4": {"Vzz_1e21_V_per_m2": -3.54, "asymmetry": 0.12, "isotope": "43Ca", "quadrupole_coupling_size_MHz": 3.49, "highest_NQR_line_MHz": 0.748}, "Ca5": {"Vzz_1e21_V_per_m2": 1.83, "asymmetry": 0.42, "isotope": "43Ca", "quadrupole_coupling_size_MHz": 1.8, "highest_NQR_line_MHz": 0.379}, "Ca6": {"Vzz_1e21_V_per_m2": -2.13, "asymmetry": 0.73, "isotope": "43Ca", "quadrupole_coupling_size_MHz": 2.11, "highest_NQR_line_MHz": 0.426}, "Sb1": {"Vzz_1e21_V_per_m2": 45.2, "asymmetry": 0.12, "Vzz_axis": "along c (towards a neighbouring Sb)", "isotope": "121Sb", "quadrupole_coupling_size_MHz": 593, "highest_NQR_line_MHz": 177}, "Sb2": {"Vzz_1e21_V_per_m2": -8.99, "asymmetry": 0.02, "Vzz_axis": "at 44° to its shortest bond (to Ca)", "isotope": "121Sb", "quadrupole_coupling_size_MHz": 118, "highest_NQR_line_MHz": 35.4}, "Sb3": {"Vzz_1e21_V_per_m2": 33.3, "asymmetry": 0.27, "Vzz_axis": "towards a neighbouring Sb", "isotope": "121Sb", "quadrupole_coupling_size_MHz": 437, "highest_NQR_line_MHz": 129}, "Sb4": {"Vzz_1e21_V_per_m2": -7.27, "asymmetry": 0.26, "Vzz_axis": "towards a neighbouring Ca", "isotope": "121Sb", "quadrupole_coupling_size_MHz": 95.5, "highest_NQR_line_MHz": 28.3}, "Sb5": {"Vzz_1e21_V_per_m2": 11.5, "asymmetry": 0.34, "Vzz_axis": "at 86° to its shortest bond (to Ca)", "isotope": "121Sb", "quadrupole_coupling_size_MHz": 150, "highest_NQR_line_MHz": 44.1}}}, "ground_state": {"method": "r²SCAN+rVV10", "program": "dft", "energy_above_hull_meV_per_atom": 0, "magnetic_order": "none"}, "notes_on_the_results": {"notes": ["By Löwdin's projections, Sb1's p orbital along the axis of Vzz holds 0.97 electrons, and the two across it 1.50 each on average; Sb3's p orbital along the axis of Vzz holds 1.01 electrons, and the two across it 1.46 each on average; Sb5's p orbital along the axis of Vzz holds 1.40 electrons, and the two across it 1.44 each on average. These counts move charge from anions to cations, so they compare only between sites with like neighbours, and to about 0.03 electron. In our tests such counts followed large changes of a gradient, but not always those of about 10%.", "Where the asymmetry is near 1, Vzz's sign and axis say little.", "The remaining notes are on the crystal's structure and ground state.", "In r²SCAN+rVV10, a gap as narrow as this crystal's is often half the real one, or less."]}, "run_times": {"this_property": ["r²SCAN+rVV10 single point with electric field gradients (56 atoms, 36 k-points): 69 s on 16 vCPUs (Intel Xeon).", "r²SCAN+rVV10 single point (56 atoms, 36 k-points): 2.4 min on 16 vCPUs (AMD EPYC).", "Together these used 57 vCPU-minutes."]}}